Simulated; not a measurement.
{"formula": "Rb4HgAs2", "space_group": "R-3m", "property": "relaxed structure and formation energy", "method": {"name": "r²SCAN+rVV10", "program": "our DFT code"}, "notes": ["A learned potential took the relaxation's first steps, and DFT finished it. No distortion of lower symmetry was looked for, except any that an order of spins or orbitals brings, so the crystal may be unstable against one.", "The values with spin–orbit coupling rest on a further run, with no atom moved. All the others leave it out. In our tests on six compounds, our DFT code and VASP differed by 0.01 eV per atom on average in the coupling's effect on the formation energy.", "The hull is built from a list of measured and predicted phases of these elements, in the same method. Most of those were relaxed by a learned potential and then loosely by DFT, which in a few left the potential's cell as it was.", "A label such as Rb1 counts that element's sites, in the structure's order.", "Our list of phases has no other structure of this formula, so none was compared.", "Without spin–orbit coupling, a narrow gap in r²SCAN+rVV10 of a compound of Sb, Te, Hg or Tl can be too wide as well as too narrow."], "values": {"formation_energy_eV_per_atom": -0.534, "energy_above_hull_meV_per_atom": 0, "cohesive_energy_eV_per_atom": 1.99, "band_gap_eV": 0.88, "gap_is_direct": false, "least_direct_gap_eV": 1.02, "density_g_per_cm3": 3.95, "volume_Å3_per_atom": 41.53, "magnetic_order": "none", "formation_energy_with_spin_orbit_eV_per_atom": -0.547, "band_gap_with_spin_orbit_eV": 0.88, "least_direct_gap_with_spin_orbit_eV": 0.94, "dimensions_of_bonding": 3, "is_polar": false, "nearest_neighbours_Å": {"Hg–As": 2.48, "Rb–As": 3.41}, "neighbours": {"Rb1": "4 As (1 at 3.41 and 3 at 3.61 Å) [RbAs₄ tetrahedron]", "Rb2": "3 As at 3.59 Å [RbAs₃, with angles of 112°]", "Hg": "2 As at 2.48 Å (180° apart)", "As": "1 Hg at 2.48 Å and 7 Rb (1 at 3.41, 3 at 3.59 and 3 at 3.61 Å) [AsHgRb₇ cube]"}, "shortest_distances_of_other_pairs_Å": {"Rb–Hg": 3.73}, "lowest_mixture_of_other_formulas": [{"formula": "Rb5As4", "space_group": "C2/m", "share_of_atoms": 0.459, "formation_energy_eV_per_atom": -0.565, "structure_is_by_analogy": true}, {"formula": "Rb3As", "space_group": "P6_3/mmc", "share_of_atoms": 0.327, "formation_energy_eV_per_atom": -0.417, "structure_is_from": "the Materials Project"}, {"formula": "RbHg2", "space_group": "Imma", "share_of_atoms": 0.214, "formation_energy_eV_per_atom": -0.271, "structure_is_from": "the Materials Project"}], "energy_above_that_mixture_meV_per_atom": -81}, "structure": {"cell": {"a": 5.954, "c": 28.411}, "sites": [["Rb", "6c", 0, 0, 0.2074], ["Rb", "6c", 0, 0, 0.384], ["Hg", "3a", 0, 0, 0], ["As", "6c", 0, 0, 0.0874]], "relaxed_in": "r²SCAN+rVV10", "before_relaxation": {"source": "a calculated one, made by putting other elements into a structure from the Materials Project or the Crystallography Open Database and relaxing it with the learned potential PET-OMat", "space_group": "R-3m", "cell": {"a": 6.091, "c": 28.786}, "sites": [["Rb", "6c", 0, 0, 0.2083], ["Rb", "6c", 0, 0, 0.3861], ["Hg", "3a", 0, 0, 0], ["As", "6c", 0, 0, 0.0878]]}}, "notes_on_the_results": {"notes": ["The formation energy is relative to bcc Rb, solid Hg and grey As.", "The relaxed crystal is itself among the listed phases, one built by analogy with a form of K₄HgAs₂.", "No moments survive from a start with parallel spins.", "The band gap is indirect, from the zone-boundary point k = (0.5, 0, 0.5) to Γ. The least direct gap lies at Γ. Here k is in the reciprocal axes of the conventional cell."], "on_the_method": {"known_error": "On compounds with a large volume per atom in our tests, it missed measured formation enthalpies by 0.06 eV per atom and volumes by 1.7% on average. Its competing phases and elements may have used any of our builds. Put on one zero, their energies agreed within 0.13 meV per atom in nine of ten, but about one magnetic run in fifty ended in another state."}}, "run_times": {"relaxation_and_ground_state": ["Our DFT code, r²SCAN+rVV10 single point, 3 runs (7 atoms): from 6 s (49 k-points) to 14 s (200 k-points) on 4 vCPUs (AMD EPYC), summing to 29 s.", "Our DFT code, r²SCAN+rVV10 relaxation (7 atoms, 64 k-points, 7 steps): 15 s on 4 vCPUs (AMD EPYC).", "Our DFT code, r²SCAN+rVV10 relaxation (7 atoms, 196 k-points, 2 steps): 8 s on 16 vCPUs (AMD EPYC).", "Our DFT code, r²SCAN+rVV10 single point with band energies (7 atoms, 108 k-points, bands at 69 k-points): 7 s on 16 vCPUs (AMD EPYC).", "Our DFT code, r²SCAN+rVV10 single point with band energies (7 atoms, 108 k-points, bands at 19 k-points): 10 s on 4 vCPUs (AMD EPYC).", "Our DFT code, r²SCAN+rVV10+SOC single point with band energies (7 atoms, 49 k-points, bands at 8 k-points): 7 s on 16 vCPUs (AMD EPYC).", "Together these used 9.5 vCPU-minutes."]}}